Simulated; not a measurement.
{"material": "Pm-3m FeRh(110) on P4₂/mnm MgF₂(110)", "family": "metals on semiconductors and insulators", "design": {"substrate": "MgF2", "film": "FeRh", "fit": 1}, "method": "One abrupt interface between two stoichiometric slabs in vacuum, at 0 K, with the film strained to the substrate. Indices are on the axes of each space group's standard setting. Each crystal was relaxed beforehand in r²SCAN+rVV10 in VASP. The learned potential PET-MAD ranked its faces and endings, and with D3 chose the arrangement, and but for magnetic metals and some other magnets set the film's thinning and inner displacements and each slab's far face, which DFT holds as they are. r²SCAN+rVV10 in our DFT code (PAW, 480 eV, dipole correction) relaxed up to 6 Å on each side of the interface, and the same atoms of each slab alone, for up to three pairs of endings. The values are those of the pair with the highest work of separation less the cost of its two cuts, which is the potential's less what the bare slabs gain in DFT. Band edges are those of the unstrained bulk crystals in HSE06, plus any spin–orbit shift from r²SCAN in VASP, lined up by the atoms' potentials in each slab's middle, and followed to the interface along any field there.", "check_against_measurements": {"summary": "The barriers were compared with published measurements on 249 pairs, whatever face was measured and with a pair's two barriers related by its measured gap, and were 0.45 eV off for electrons and 0.53 for holes (root mean square), with the largest misses on wide gaps. Their differences between two substrates under one metal beat predicting none, though for electrons only narrowly without the gaps of over 5 eV, but those between two metals on one substrate didn't: they were 0.44 eV off against 0.38, though 70% of those measured at 0.2 eV or more had the right sign. The works were compared with those of 62 pairs, mostly from liquid drops on ceramics or glass and then raised by 28% (the median by which the solid metals' calculated surface energies exceed their liquids' measured surface tensions), and were 0.76 J/m² too high on average, most of all on nitrides, SiC and diamond, and their differences were worse than predicting none (1.04 against 0.54 J/m²). The dipole is unchecked. Where two metals' barriers were calculated to differ by 0.65 eV or more, the measured difference was typically a third of that, so a ranking of metals is the calculation's, and may not hold in real contacts. The 25 electron barriers that were calculated at 0.6 eV or less, with 1.5 eV or more for holes, were 0.5 eV too low on average. About a fifth of the library was added after this comparison: most of its magnets, ordered alloys and semimetals, every crystal of over 24 atoms, and those with Pr, Nd or a noble gas. Eleven electron barriers with those metals, seven of them Cr's, were then 0.77 eV off, or 0.43 without Cr on BN, which was 2.2 eV too low. Three more were stopped unfinished.", "properties": {"electron barrier": {"bar": "missed, with an error in a change of substrate of 0.63 eV, against a bar of 0.40 and 1.31 for predicting no change", "least_change_taken_as_resolved": "0.65 eV"}, "hole barrier": {"bar": "missed, with an error in a change of substrate of 0.80 eV, against a bar of 0.40 and 1.71 for predicting no change", "least_change_taken_as_resolved": "0.8 eV"}}, "failed": {"a barrier's change between two metals on one substrate": "an error of 0.44 eV, against a bar of 0.40 and 0.38 for predicting no change", "work of separation": "an error in a change of 1.04 J/m², against a bar of 0.45 and 0.54 for predicting no change"}}, "known_limit": "Against measurements of liquid metals on crystals with a gap, this method's works of separation did worse than predicting no change. They are those of ideal, clean faces, and can be many times the measured ones, above all on diamond, SiC and nitrides.", "warnings": ["r²SCAN often makes a magnetic metal's moments too large, as it may FeRh's.", "Nothing tests how far the two crystals would react in time, or whether this interface could be grown. Other faces, endings or oxygen contents can give very different values."], "substrate": {"formula": "MgF2", "space_group": "P4_2/mnm", "lattice_lengths_A": [4.586, 4.586, 3.027], "face": "(110)", "cells_in_the_ending": 1, "outer_planes_before_relaxing": "F, Mg₂F₂ at 1.3 Å, F at 2.6 Å", "on_the_relaxed_bare_face": "each element's outermost atom lies at a depth of 0.0 Å for F and 1.1 Å for Mg", "hse06_gap_eV": 9.63, "r2scan_rvv10_gap_without_spin_orbit_coupling_eV": 8.14, "spin_orbit_coupling_included": false, "bare_ionisation_energy_eV": 11.39, "bare_electron_affinity_eV": 1.76}, "film": {"formula": "FeRh", "space_group": "Pm-3m", "lattice_lengths_A": [2.984, 2.984, 2.984], "face": "(110)", "cells_in_the_ending": 1, "outer_planes_before_relaxing": "FeRh, FeRh at 2.1 Å", "on_the_relaxed_bare_face": "each element's outermost atom lies at a depth of 0.0 Å for Fe and 0.2 Å for Rh", "note": "The lattice lengths are the unstrained crystal's, and the bare levels the strained film's.", "bare_work_function_eV": 4.79}, "fit": "3 cells of FeRh(110) on 2 of MgF₂(110), with [001] along [001], in 39.3 Å² and 108 atoms; the film is strained by +2.5% and +1.4% in the plane and −2.1% along its normal", "values": {"electron_barrier_eV": 2.78, "hole_barrier_eV": 6.86, "work_of_separation_J_per_m2": 0.67, "shortest_distance_across_A": 2.16, "interface_dipole_eV": 0.26}, "standard_errors": {}, "definitions": {"electron_barrier_eV": "The substrate's conduction edge less the Fermi level.", "hole_barrier_eV": "The Fermi level less the substrate's valence edge.", "work_of_separation_J_per_m2": "The energy to part the interface into two relaxed slabs, with the film still strained.", "shortest_distance_across_A": "The shortest distance between an atom of the substrate and one of the film.", "interface_dipole_eV": "How far joining raises the film's levels against the substrate's, from where a common vacuum level puts them."}, "search": ["the learned potential PET-MAD, with D3's dispersion, relaxed 32 placings, and has a work of separation of 0.85 J/m² for this one", "MgF₂ ends, before relaxing and in one cell of its face, in F, Mg₂F₂ at 1.3 Å, F at 2.6 Å", "FeRh ends, before relaxing and in one cell of its face, in FeRh, FeRh at 2.1 Å", "the potential has no spin, and was given V in place of Fe", "in the search, magnetic FeRh kept its bulk's structure throughout"], "other_endings": [], "bonding": "shortest distance across 2.16 Å (Fe–F, the film's atom first); contacts within 1.17 times their covalent radii and 0.7 Å of both atoms' shortest: Fe–F 5.1 per nm² at 2.16–2.17 Å", "magnetism": ["bulk FeRh is ferromagnetic, with 3.4 µB on Fe and 1.1 µB on Rh and 4.4 µB for each formula unit, which came lowest from 4 collinear starts in VASP's r²SCAN before it was relaxed, by 55 meV for each magnetic atom; longer and non-collinear orders weren't tried, and the real crystal's may differ", "in our DFT code's spheres, which differ from VASP's, its magnetic atoms nearest the interface have 3.4 µB on Fe, against 3.5 µB on Fe at the bare face; inside the slab they have 3.4 µB on Fe", "with spins started as in the bulk, the joined cell has 79.1 µB, and its parts 78.9"], "moments_of_the_structures_atoms_bohr_magnetons": [-0.0, -0.0, 0.0, 0.0, 0.0, 0.0, 0.0, 0.0, 0.0, 0.0, -0.0, 0.0, 0.0, -0.0, 0.0, 0.0, 0.0, 0.0, 0.0, -0.0, 0.0, -0.0, 0.0, -0.0, -0.0, 0.0, -0.0, 0.0, -0.0, -0.0, 0.0, -0.0, 0.0, -0.0, -0.0, 0.02, -0.0, -0.0, 0.0, 0.0, 0.0, -0.0, 0.0, 0.0, 0.0, -0.0, 0.0, 0.0, -0.0, -0.0, -0.0, 0.0, 0.0, 0.0, 0.0, -0.0, 0.0, 0.0, -0.0, -0.0, -0.0, 0.0, -0.0, -0.0, -0.0, -0.0, 0.0, -0.0, 0.0, -0.0, -0.0, 0.02, 3.46, 1.02, 3.46, 1.08, 3.45, 1.08, 3.46, 1.1, 3.45, 1.08, 3.37, 1.01, 3.46, 1.02, 3.46, 1.08, 3.44, 1.09, 3.46, 1.09, 3.42, 1.08, 3.38, 0.99, 3.46, 1.03, 3.46, 1.08, 3.44, 1.09, 3.44, 1.09, 3.42, 1.09, 3.4, 0.99], "structure": {"cell_A": [[3.027, 0.0, 0.0], [0.0, 12.972, 0.0], [0.0, 0.0, 44.8]], "symbols": "F Mg Mg F F F F Mg Mg F F F F Mg Mg F F F F Mg Mg F F F F Mg Mg F F F F Mg Mg F F F F Mg Mg F F F F Mg Mg F F F F Mg Mg F F F F Mg Mg F F F F Mg Mg F F F F Mg Mg F F F Fe Rh Fe Rh Fe Rh Fe Rh Fe Rh Fe Rh Fe Rh Fe Rh Fe Rh Fe Rh Fe Rh Fe Rh Fe Rh Fe Rh Fe Rh Fe Rh Fe Rh Fe Rh", "substrate_atoms": 72, "positions_from_the_learned_potential_A": [[3.02, 0.01, 6.85], [0.0, 3.24, 8.25], [1.51, 0.0, 8.0], [1.52, 2.02, 8.05], [1.52, 4.47, 8.04], [3.02, 12.97, 9.4], [3.03, 3.25, 10.16], [0.0, 0.0, 11.38], [1.51, 3.24, 11.46], [1.51, 5.2, 11.42], [1.51, 1.29, 11.41], [0.0, 3.24, 12.71], [0.0, 0.0, 13.39], [0.0, 3.24, 14.67], [1.51, 0.0, 14.67], [1.51, 1.96, 14.67], [1.51, 4.52, 14.67], [0.0, 0.0, 15.95], [0.0, 3.24, 16.64], [0.0, 0.0, 17.92], [1.51, 3.24, 17.92], [1.51, 5.21, 17.92], [1.51, 1.28, 17.92], [0.0, 3.24, 19.19], [0.0, 0.0, 19.88], [3.03, 3.24, 21.15], [1.51, 0.0, 21.14], [1.51, 1.96, 21.19], [1.51, 4.52, 21.19], [3.02, 12.97, 22.47], [0.0, 3.21, 23.15], [3.01, 0.0, 24.42], [1.52, 3.3, 24.41], [1.52, 5.25, 24.33], [1.5, 1.31, 24.45], [0.01, 3.66, 25.65], [3.02, 6.49, 6.85], [0.0, 9.73, 8.25], [1.51, 6.49, 8.0], [1.52, 8.5, 8.05], [1.52, 10.96, 8.04], [3.02, 6.48, 9.4], [3.03, 9.73, 10.16], [0.0, 6.49, 11.38], [1.51, 9.73, 11.46], [1.51, 11.69, 11.42], [1.51, 7.77, 11.41], [0.0, 9.73, 12.71], [0.0, 6.49, 13.39], [0.0, 9.73, 14.67], [1.51, 6.49, 14.67], [1.51, 8.45, 14.67], [1.51, 11.01, 14.67], [0.0, 6.49, 15.95], [0.0, 9.73, 16.64], [0.0, 6.49, 17.92], [1.51, 9.73, 17.92], [1.51, 11.69, 17.92], [1.51, 7.77, 17.92], [0.0, 9.73, 19.19], [0.0, 6.49, 19.88], [0.0, 9.73, 21.15], [1.51, 6.49, 21.15], [1.52, 8.46, 21.2], [1.52, 11.02, 21.19], [0.0, 6.49, 22.43], [0.0, 9.77, 23.15], [0.01, 6.49, 24.4], [1.52, 9.67, 24.41], [1.5, 11.67, 24.46], [1.52, 7.73, 24.33], [0.01, 9.32, 25.65], [0.02, 6.49, 37.95], [1.53, 8.66, 37.95], [0.02, 8.66, 35.89], [1.53, 6.49, 35.89], [0.02, 6.49, 33.82], [1.53, 8.66, 33.82], [0.02, 8.66, 31.76], [1.53, 6.49, 31.76], [0.02, 6.49, 29.69], [1.53, 8.66, 29.69], [0.02, 8.66, 27.62], [1.53, 6.49, 27.62], [0.02, 2.17, 37.95], [1.53, 4.33, 37.95], [0.02, 4.33, 35.89], [1.53, 2.17, 35.89], [0.02, 2.17, 33.82], [1.53, 4.33, 33.82], [0.02, 4.33, 31.76], [1.53, 2.17, 31.76], [0.02, 2.17, 29.69], [1.53, 4.33, 29.69], [0.02, 4.33, 27.62], [1.53, 2.17, 27.62], [0.02, 10.82, 37.95], [1.53, 0.01, 37.95], [0.02, 0.01, 35.89], [1.53, 10.82, 35.89], [0.02, 10.82, 33.82], [1.53, 0.01, 33.82], [0.02, 0.01, 31.76], [1.53, 10.82, 31.76], [0.02, 10.82, 29.69], [1.53, 0.01, 29.69], [0.02, 0.01, 27.62], [1.53, 10.82, 27.62]], "relaxed_positions_A": [[3.02, 0.01, 6.85], [0.0, 3.24, 8.25], [1.51, 0.0, 8.0], [1.52, 2.02, 8.05], [1.52, 4.47, 8.04], [3.02, 12.97, 9.4], [3.03, 3.25, 10.16], [0.0, 0.0, 11.38], [1.51, 3.24, 11.46], [1.51, 5.2, 11.42], [1.51, 1.29, 11.41], [0.0, 3.24, 12.71], [0.0, 0.0, 13.39], [0.0, 3.24, 14.67], [1.51, 0.0, 14.67], [1.51, 1.96, 14.67], [1.51, 4.52, 14.67], [0.0, 0.0, 15.95], [0.0, 3.24, 16.64], [0.0, 0.0, 17.92], [1.51, 3.24, 17.92], [1.51, 5.21, 17.92], [1.51, 1.28, 17.92], [0.0, 3.24, 19.19], [0.0, 0.0, 19.88], [3.03, 3.24, 21.16], [1.51, 0.0, 21.16], [1.51, 1.96, 21.16], [1.51, 4.52, 21.17], [3.03, 12.97, 22.47], [0.0, 3.19, 23.13], [3.03, 0.0, 24.43], [1.52, 3.27, 24.43], [1.51, 5.23, 24.37], [1.51, 1.27, 24.51], [0.0, 3.44, 25.65], [3.02, 6.49, 6.85], [0.0, 9.73, 8.25], [1.51, 6.49, 8.0], [1.52, 8.5, 8.05], [1.52, 10.96, 8.04], [3.02, 6.48, 9.4], [3.03, 9.73, 10.16], [0.0, 6.49, 11.38], [1.51, 9.73, 11.46], [1.51, 11.69, 11.42], [1.51, 7.77, 11.41], [0.0, 9.73, 12.71], [0.0, 6.49, 13.39], [0.0, 9.73, 14.67], [1.51, 6.49, 14.67], [1.51, 8.45, 14.67], [1.51, 11.01, 14.67], [0.0, 6.49, 15.95], [0.0, 9.73, 16.64], [0.0, 6.49, 17.92], [1.51, 9.73, 17.92], [1.51, 11.69, 17.92], [1.51, 7.77, 17.92], [0.0, 9.73, 19.19], [0.0, 6.49, 19.88], [0.0, 9.73, 21.16], [1.51, 6.49, 21.18], [1.51, 8.45, 21.17], [1.51, 11.02, 21.16], [0.0, 6.49, 22.45], [0.0, 9.78, 23.13], [0.0, 6.49, 24.46], [1.52, 9.7, 24.42], [1.51, 11.7, 24.5], [1.51, 7.74, 24.37], [0.0, 9.54, 25.65], [0.01, 6.51, 38.12], [1.53, 8.68, 38.12], [0.01, 8.68, 36.05], [1.53, 6.51, 36.05], [0.01, 6.51, 33.99], [1.53, 8.68, 33.99], [0.01, 8.66, 31.88], [1.53, 6.51, 31.89], [0.01, 6.51, 29.76], [1.53, 8.67, 29.8], [0.01, 8.66, 27.62], [1.52, 6.51, 27.79], [0.01, 2.19, 38.12], [1.53, 4.35, 38.12], [0.01, 4.35, 36.05], [1.53, 2.19, 36.05], [0.01, 2.19, 33.99], [1.53, 4.35, 33.99], [0.01, 4.36, 31.88], [1.53, 2.2, 31.93], [0.01, 2.2, 29.84], [1.53, 4.35, 29.8], [0.01, 4.36, 27.62], [1.53, 2.14, 27.92], [0.01, 10.84, 38.12], [1.53, 0.03, 38.12], [0.01, 0.03, 36.05], [1.53, 10.84, 36.05], [0.01, 10.84, 33.99], [1.53, 0.03, 33.99], [0.01, 0.02, 31.94], [1.53, 10.82, 31.93], [0.01, 10.82, 29.84], [1.53, 0.02, 29.9], [0.01, 0.02, 27.81], [1.53, 10.88, 27.92]], "largest_force_eV_per_A": 0.053}, "notes_on_the_results": {"warnings": ["Real FeRh is ferromagnetic only above about 370 K, and an antiferromagnet below that (Barton et al., Sci. Rep. 7, 44397)."]}, "run_times": ["structure search with the learned potential PET-MAD and D3 (108 atoms): 165 s on 16 vCPUs (AMD EPYC).", "r²SCAN+rVV10 potentials and edges of a bulk crystal in our DFT code (6 atoms): 3 s on 16 vCPUs (AMD EPYC).", "HSE06 band edges of a bulk crystal in our DFT code (6 atoms): 5 s on 16 vCPUs (Intel Xeon).", "r²SCAN+rVV10 relaxation of a slab in our DFT code, 3 runs (36 to 108 atoms): 65 to 1,313 s each on 16 vCPUs (AMD EPYC).", "r²SCAN+rVV10 single point of a slab in our DFT code (108 atoms): 267 s on 60 vCPUs (AMD EPYC).", "r²SCAN+rVV10 single point of a slab in our DFT code, 2 runs (36 to 72 atoms): 71 to 76 s each on 16 vCPUs (AMD EPYC)."]}